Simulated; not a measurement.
{"formula": "ZnO", "space_group": "P6_3mc", "property": "Pockels effect", "method": {"name": "r²SCAN perturbation theory for χ⁽²⁾, the Raman tensors, the Born charges and the vibrations at Γ, in a clamped cell at 0 K and at low optical frequency", "program": "The DFT code, with our own scripts for combining those by Veithen, Gonze and Ghosez's formula", "known_error": "In our tests on three crystals whose gaps in r²SCAN are under 1.5 eV, CdSe's r was 0.9 times the measured one, GaAs's 1.4 times, and CuCl's had the wrong sign."}, "notes": ["r is in Voigt's notation, with x along a and z along c. Symmetry gives the entries that aren't listed, and all change sign in the inverted crystal.", "Each largest value is over all polarisations of the light and directions of the field. The field's sense, which isn't given, is the one that makes r positive, and its parts' signs follow that.", "A field E changes the refractive index n by −n³rE/2.", "r²SCAN can make the gap of an oxide of Zn far too narrow and the electrons' response too large, as in our tests it made ZnO's d₃₃ three times what Zu et al. (arXiv:2304.14532) measured.", "The remaining notes are on the crystal's structure and ground state.", "The gap of an oxide of Zn, Cd, In or tetravalent Sn in r²SCAN is often half the real one."], "structure": {"cell": {"a": 3.236, "c": 5.21}, "sites": [["Zn", "2b", "1/3", "2/3", 0], ["O", "2b", "1/3", "2/3", 0.3798]], "relaxed_in": "r²SCAN", "starting_structure": "a measured one from the Crystallography Open Database"}, "values": {"largest_r_pm_per_V": 4.06, "largest_n3r_pm_per_V": 37.7, "largest_n3r_over_the_permittivity_along_the_field_pm_per_V": 3.89, "of_the_largest_r": {"light_polarised": "along c", "field": "along c", "electrons_part_pm_per_V": 4.77, "ions_part_pm_per_V": -0.71, "clamped_permittivity_along_the_field": 9.69, "vibrations_that_give_most": [{"frequency_cm-1": 375, "part_pm_per_V": -0.71, "kinetic_energy": "80% on O and 20% on Zn"}]}, "r_pm_per_V": {"r33": 4.06, "r13": -2.2, "r51": -1.83}, "electrons_parts_pm_per_V": {"r33": 4.77, "r13": -1.97, "r51": -1.94}, "ions_parts_pm_per_V": {"r33": -0.71, "r13": -0.23, "r51": 0.12}, "refractive_indices_for_light_polarised": {"across c": 2.086, "along c": 2.101}}, "measured": ["Measured: refractive index 2.013 (zincite, single crystal, at 589 nm, in the basal plane, natural mineral, often Mn-bearing).", "Measured: refractive index 2.123 (single crystal, at 450 nm, along c, uniaxial crystal).", "Measured: refractive index 2 (wurtzite, in the basal plane, wavelength within 546-633 nm).", "Measured: refractive index 2 (zincite, at 656.3 nm, along c).", "Measured: refractive index 2.029 (zincite, at 589 nm, along c)."], "ground_state": {"method": "r²SCAN", "program": "dft", "energy_above_hull_meV_per_atom": 0, "magnetic_order": "none"}, "notes_on_the_results": {"notes": ["The electrons' response keeps r²SCAN's own gap, which is about 1.2 eV on its k-mesh, though a mesh can miss the band edges. The cell is clamped, as above its acoustic resonances, so the part that a piezoelectric strain adds is left out.", "The product n³r is largest for about the same light and field as r.", "The ratio of n³r to the clamped permittivity along the field is largest for about the same light and field as r."]}, "run_times": {"this_property": ["r²SCAN DFPT Raman tensors and χ⁽²⁾ with their ground state (4 atoms, 245 k-points, 1,568-point k-mesh for the field's response in a reduced basis): 1.9 min on 16 vCPUs (AMD EPYC).", "r²SCAN DFPT Γ-point phonons, permittivity and Born charges with their ground state (4 atoms, 600 k-points, 1,568-point k-mesh for the field's response in a reduced basis): 2.0 min on 4 vCPUs (Intel Xeon).", "Together these used 38 vCPU-minutes."]}}